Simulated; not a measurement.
{"formula": "ZrTiSe4", "space_group": "P2/m", "property": "phonon-limited electrical resistivity", "method": {"name": "An attempt at harmonic phonons and their coupling to the electrons by linear response in r²SCAN, without spin–orbit coupling", "program": "dft", "known_error": "In our tests it gave 0.35 to 1.6 times the measured resistivities of 37 compounds, and typically 0.85 times."}, "notes": ["The run wasn't on the structure given, but on the one to which it relaxes again in r²SCAN without dispersion forces."], "caution": "The crystal's structure or ground state is in some doubt; see the notes after the results.", "structure": {"cell": {"a": 6.37, "b": 3.675, "c": 6.113, "beta": 90.06}, "sites": [["Zr", "1a", 0, 0, 0], ["Ti", "1e", 0.5, 0.5, 0], ["Se", "2m", 0.3456, 0, 0.248], ["Se", "2n", 0.1787, 0.5, 0.7436]], "relaxed_in": "r²SCAN+rVV10", "starting_structure": "a calculated one from the Materials Project"}, "values": {"resistivity_300K_microohm_cm": null}, "ground_state": {"method": "r²SCAN+rVV10", "program": "dft", "energy_above_hull_meV_per_atom": 20, "magnetic_order": "none"}, "notes_on_the_results": {"notes": ["No value is given. On its mesh of k-points, and without spin–orbit coupling, r²SCAN gives it a gap of about 0.2 eV, so the linear response wasn't started. The crystal may be a semiconductor, or a semimetal whose small pockets that mesh misses.", "The remaining notes are on the crystal's structure and ground state.", "The ground state's bands, in r²SCAN+rVV10, touch or overlap only slightly, and that functional can close a real gap."]}, "run_times": {"this_property": ["r²SCAN single point, 2 runs (6 atoms): 4 s (60 k-points) and 7 s (256 k-points) on 4 vCPUs (AMD EPYC).", "r²SCAN relaxation, 2 runs (6 atoms): 5 s (224 k-points, 2 steps) and 7 s (240 k-points, 6 steps) on 16 vCPUs.", "Together these used 3.9 vCPU-minutes."]}}